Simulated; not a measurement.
{"reaction": "VCp2 + HF → VCpF + CpH", "what": "Exchange of Cp in bis(cyclopentadienyl)vanadium with HF, in the gas", "ligands": {"Cp": "cyclopentadienyl"}, "about": "Each species is calculated as one uncharged molecule in vacuum, in its lowest form found, whatever its form in a real solid, liquid or vapour. Molecules are chosen to fill series, and some have never been made.", "series": ["Exchange of Cp in MCp2 with HF, in the gas", "Exchange of Cp in VCp2 with a co-reactant, in the gas"], "method": {"program": "The DFT code, in Gaussian basis sets, with all electrons and scalar relativity (X2C).", "structures": "Shapes, conformers and spins were searched with the learned potential OrbMol-v2. The lowest few of each spin were then relaxed in PBE0-D3(BJ), which also gave the harmonic vibrations. That used x2c-TZVPPall on C and H, and the energies' basis on other atoms.", "energies": "Single points on those structures, each with a search for lower electronic states, in x2c-TZVPPall (quadruple zeta from K on) with added diffuse functions, and with no counterpoise correction. Open shells are unrestricted, and so is a singlet where that lowers it. Each species has the spin that is lowest in ωB97M-V, which is the main method. ωB97M(2) is a double hybrid. Its second-order term can fail badly for a partly filled d shell, above all in the first row.", "CCSD(T)": "On restricted Hartree–Fock orbitals, in x2c-TZVPPall, plus MP2's change on going to x2c-QZVPPall with added diffuse functions. Hf to Hg instead have cc-pwCVTZ-PP and cc-pwCVQZ-PP, with core potentials. The valence is correlated, with any shells just under it, and the rest is frozen. It isn't extrapolated to a complete basis.", "thermal_terms": "An ideal gas at 1 bar, of rigid rotors with PBE0-D3(BJ)'s unscaled harmonic vibrations. The entropy of modes under about 100 cm⁻¹ is damped by Grimme's formula. Only one conformer counts, so entropies and free energies of floppy molecules are rough. All the methods share these terms, and the spin–orbit shift.", "charges_and_bond_orders": "Intrinsic charges and spin populations come from the DFT code's own form of intrinsic atomic orbitals, and bond orders are Wiberg–Mayer indices in similar orbitals.", "spin_orbit_coupling": "Only degenerate radicals' first-order lowering is counted, from their PBE0 orbitals, or for a free atom from the DFT code's built-in PBE atom."}, "check_against_measurements": "This reaction counts as unchecked, as the check had too few cases like it. On 30 measured exchange enthalpies (nearly all the mean, per ligand, of replacing all of a centre's halides, methyls or hydrides with HF or water), ωB97M-V is off by a mean of 5 kJ/mol (11%), and passes the marks that were set beforehand.", "check_of_the_search": "Of 139 random reactions that were searched again, with 2.5 times the effort and other random starts, 0 of 263 species and 2 of 32 saddles came out over 4 kJ/mol lower. The largest fall in a barrier was 41 kJ/mol (13%). The reaction enthalpies moved by a mean of 0.1 kJ/mol (0.04%). That leaves out 1 whose repeat hadn't ended.", "products_less_reactants": {"enthalpy_at_298_K_kJ_per_mol": {"ωB97M-V": 75.2, "PBE0-D3(BJ)": 76.0, "r²SCAN-D4": 69.4, "ωB97M(2)": 85.5, "CCSD(T)": 84.7}, "agreement": "The 5 values agree on its sign. They span 16 kJ/mol, or 21% of ωB97M-V's.", "its_parts_kJ_per_mol": {"ωB97M-V electronic energy": 75.4, "spin–orbit shift": 0.0, "PBE0-D3(BJ) zero-point energy": 2.5, "heating to 298 K": -2.7}, "PBE0-D3(BJ)_entropy_at_298_K_J_per_mol_K": 50, "ωB97M-V_Gibbs_energy_at_1_bar_kJ_per_mol": {"298 K": 60, "500 K": 51, "700 K": 41}, "D3(BJ)_dispersion's_part_of_PBE0's_value_kJ_per_mol": 12.1}, "barrier": {"path": "One step, in the reactant's spin, in which one molecule of the co-reactant binds to the centre, and passes a hydrogen to the leaving ligand's donor atom. No other mechanism was searched, and one may be faster. Any complex of the two reactants isn't calculated here. Where a Lewis acid meets a base such as NH3 or H2O, the barrier from their complex can be higher by 100 kJ/mol or more.", "search": "It's the lowest found in 24 tries with the learned potential OrbMol-v2, refined in PBE0-D3(BJ). Only the potential's own saddle, which lies close by, was followed downhill to both sides.", "check_against_measurements": "This kind of step is unchecked, as the check had no such case. A check on 9 measured activation energies (of β-hydride elimination from alkyls of B, Al and Ga, and of the decay of SiH4, Si2H6 and GeH4) missed its marks, as only 5 gave a saddle in PBE0. With ωB97M-V added for such saddles, 9 of the same cases give one, and ωB97M-V is off by a mean of 10 kJ/mol (6.3%), and most on Si2H6, whose saddle lies under its products. Its changes between like molecules are 83% off, and too few are clear for a verdict.", "notes": ["In enthalpy the saddle lies below the separate products, so parting those takes more than this barrier."], "from_the_separate_reactants_to_the_saddle_without_tunnelling": {"enthalpy_at_298_K_kJ_per_mol": {"ωB97M-V": 66.0, "PBE0-D3(BJ)": 59.6, "r²SCAN-D4": 44.2, "ωB97M(2)": 77.7, "CCSD(T)": 80.3}, "agreement": "The 5 values agree on its sign. They span 36 kJ/mol, or 55% of ωB97M-V's.", "its_parts_kJ_per_mol": {"ωB97M-V electronic energy": 76.4, "spin–orbit shift": 0.0, "PBE0-D3(BJ) zero-point energy": -6.9, "heating to 298 K": -3.5}, "PBE0-D3(BJ)_entropy_at_298_K_J_per_mol_K": -106, "ωB97M-V_Gibbs_energy_at_1_bar_kJ_per_mol": {"298 K": 98, "500 K": 121, "700 K": 144}, "D3(BJ)_dispersion's_part_of_PBE0's_value_kJ_per_mol": -7.1}, "saddle_in_PBE0-D3(BJ)": {"imaginary_wavenumber_cm⁻¹": 919, "breaking": [{"bond": "F–H", "length_Å": 1.181, "order": 0.35}, {"bond": "V–C", "length_Å": 3.027, "order": 0.02}], "forming": [{"bond": "C–H", "length_Å": 1.368, "order": 0.4}, {"bond": "V–F", "length_Å": 2.03, "order": 0.29}], "moving_hydrogen's_intrinsic_charge_e": 0.36, "centre's_intrinsic_charge_e": 1.11, "atoms_Å": "V 0.000 0.000 0.000; C 1.065 1.986 0.133; C 0.276 1.842 1.300; C 0.752 0.717 2.008; C 1.841 0.169 1.287; C 2.035 0.958 0.130; H 0.946 2.746 -0.624; H -0.550 2.473 1.590; H 0.352 0.334 2.935; H 2.413 -0.703 1.566; H 2.773 0.784 -0.639; C -2.037 -1.712 -1.442; C -2.103 -1.852 -0.011; C -2.239 -0.596 0.559; C -2.305 0.371 -0.504; C -2.210 -0.308 -1.709; H -2.291 -2.499 -2.142; H -2.024 -2.785 0.528; H -2.336 -0.383 1.613; H -2.459 1.433 -0.384; H -2.225 0.142 -2.691; F 0.461 -1.438 -1.357; H -0.672 -1.717 -1.537"}}, "rates": {"method": "Transition-state theory for this one path, with no tunnelling or recrossing, for a free precursor molecule in 100 Pa of the co-reactant. It's capped where the step or its reverse would outrun the collisions of hard spheres 5 Å across. Where the two bind by over about 90 kJ/mol, most of the precursor can be held as their complex, and reacts more slowly than this. It's the forward rate alone, in the high-pressure limit, so a small molecule at a reactor's pressure can be far slower, and a surface far faster. The rates aren't checked against measurements, and an error of 10 kJ/mol changes one 8-fold at 300 °C. The methods share their entropies, whose error can be tenfold too, and isn't in the spread.", "200 °C": {"log10_of_the_rate_per_s": {"ωB97M-V": -3.0, "PBE0-D3(BJ)": -2.3, "r²SCAN-D4": -0.6, "ωB97M(2)": -4.3, "CCSD(T)": -4.6}, "spread_across_methods_in_powers_of_ten": 4.0, "in_ωB97M-V": {"set_by": "the saddle", "ΔH_kJ_per_mol": 66, "log10_of_the_prefactor_of_exp(−ΔH/RT)_per_s": 4.2}}, "300 °C": {"log10_of_the_rate_per_s": {"ωB97M-V": -1.7, "PBE0-D3(BJ)": -1.1, "r²SCAN-D4": 0.3, "ωB97M(2)": -2.8, "CCSD(T)": -3.0}, "spread_across_methods_in_powers_of_ten": 3.3, "in_ωB97M-V": {"set_by": "the saddle", "ΔH_kJ_per_mol": 66, "log10_of_the_prefactor_of_exp(−ΔH/RT)_per_s": 4.3}}, "400 °C": {"log10_of_the_rate_per_s": {"ωB97M-V": -0.8, "PBE0-D3(BJ)": -0.3, "r²SCAN-D4": 0.9, "ωB97M(2)": -1.7, "CCSD(T)": -1.9}, "spread_across_methods_in_powers_of_ten": 2.8, "in_ωB97M-V": {"set_by": "the saddle", "ΔH_kJ_per_mol": 66, "log10_of_the_prefactor_of_exp(−ΔH/RT)_per_s": 4.3}}}, "species": [{"species": "VCp2", "name": "bis(cyclopentadienyl)vanadium", "formula": "C10H10V", "spin": "quartet", "⟨S²⟩_in_ωB97M-V": 3.766, "spins_tried": ["doublet", "quartet"], "electronic_energies_of_other_low_spins_over_this_one_kJ_per_mol": {"broken-symmetry doublet (a mixture of spins, with ⟨S²⟩ = 1.75 in ωB97M-V)": {"ωB97M-V": 72.5, "PBE0-D3(BJ)": 69.2, "r²SCAN-D4": 63.6, "ωB97M(2)": 70.8}}, "starts_relaxed": {"by the learned potential": 38, "by DFT, until clearly higher": 2}, "in_PBE0-D3(BJ)": {"bonds_to_the_centre": [{"ligand": "Cp", "count": 2, "binds": "by 5 of its 5 possible donor atoms", "distances_Å": {"V–C": [2.267, 2.267, 2.267, 2.268, 2.268]}, "sum_of_those_bonds'_orders": 1.17, "ligand's_intrinsic_charge_e": -0.5}], "angles_degrees": {"Cp–V–Cp": [180]}, "centre's_charge_e": {"intrinsic": 1.01, "Bader": 1.24}, "centre's_intrinsic_spin_population": 2.94, "dipole_moment_D": 0.0, "highest_filled_level_eV": -5.4, "orbital_gap_eV": 4.85, "zero_point_energy_kJ_per_mol": 442.9, "entropy_at_298_K_J_per_mol_K": 387, "strongest_harmonic_infrared_bands_[cm⁻¹,km/mol]": [[391, 8], [800, 218], [1034, 63], [1152, 8], [3253, 12]], "atoms_Å": "V 0.000 0.000 0.000; C 1.596 1.581 -0.312; C 1.016 1.784 0.963; C 1.286 0.642 1.753; C 2.033 -0.267 0.967; C 2.224 0.313 -0.309; H 1.564 2.271 -1.140; H 0.463 2.656 1.276; H 0.975 0.490 2.775; H 2.390 -1.235 1.284; H 2.754 -0.134 -1.137; C -1.046 -1.292 -1.542; C -1.225 -1.889 -0.272; C -1.968 -0.993 0.531; C -2.249 0.158 -0.242; C -1.679 -0.027 -1.524; H -0.517 -1.725 -2.378; H -0.856 -2.857 0.031; H -2.267 -1.157 1.555; H -2.800 1.025 0.088; H -1.716 0.676 -2.342"}}, {"species": "HF", "name": "hydrogen fluoride", "formula": "HF", "smiles": "F", "spin": "singlet"}, {"species": "VCpF", "name": "(cyclopentadienyl)fluorovanadium", "formula": "C5H5FV", "spin": "quartet", "⟨S²⟩_in_ωB97M-V": 3.763, "spins_tried": ["doublet", "quartet"], "electronic_energies_of_other_low_spins_over_this_one_kJ_per_mol": {"broken-symmetry doublet (a mixture of spins, with ⟨S²⟩ = 1.75 in ωB97M-V)": {"ωB97M-V": 72.6, "PBE0-D3(BJ)": 71.3, "r²SCAN-D4": 63.8, "ωB97M(2)": 75.0}}, "starts_relaxed": {"by the learned potential": 30, "by DFT, until clearly higher": 2}, "in_PBE0-D3(BJ)": {"bonds_to_the_centre": [{"ligand": "Cp", "count": 1, "binds": "by 5 of its 5 possible donor atoms", "distances_Å": {"V–C": [2.259, 2.26, 2.26, 2.26, 2.26]}, "sum_of_those_bonds'_orders": 1.28, "ligand's_intrinsic_charge_e": -0.45}, {"ligand": "F", "count": 1, "distances_Å": {"V–F": 1.8}, "bond_order": 0.68, "relaxed_force_constant_N_per_m": 339, "ligand's_intrinsic_charge_e": -0.61}], "angles_degrees": {"Cp–V–F": [180]}, "centre's_charge_e": {"intrinsic": 1.06, "Bader": 1.32}, "centre's_intrinsic_spin_population": 3.01, "dipole_moment_D": 2.64, "highest_filled_level_eV": -5.71, "orbital_gap_eV": 4.81, "zero_point_energy_kJ_per_mol": 226.4, "entropy_at_298_K_J_per_mol_K": 337, "strongest_harmonic_infrared_bands_[cm⁻¹,km/mol]": [[339, 1], [654, 125], [822, 127], [1035, 41], [1157, 3]], "atoms_Å": "V 0.000 0.000 0.000; C -1.141 -1.678 -0.995; C -1.002 -0.624 -1.926; C -1.688 0.502 -1.417; C -2.249 0.145 -0.169; C -1.911 -1.203 0.092; H -0.721 -2.668 -1.090; H -0.458 -0.668 -2.857; H -1.758 1.470 -1.890; H -2.823 0.791 0.477; H -2.181 -1.766 0.972; F 1.505 0.539 0.829"}}, {"species": "CpH", "name": "cyclopentadiene", "formula": "C5H6", "smiles": "C1=CCC=C1", "spin": "singlet"}], "run_times": ["search over shapes, conformers and spins, with the learned potential OrbMol-v2, 4 runs (2 to 21 atoms): 10 to 138 s each on 4 vCPUs (AMD EPYC, Intel Xeon).", "PBE0-D3(BJ) relaxations and vibrations, in the DFT code (21 atoms): 2,083 s on 8 vCPUs (AMD EPYC).", "single points in four functionals, with PBE0's charges and bond orders, in the DFT code, 3 runs (21 to 23 atoms): 350 to 1,426 s each on 8 vCPUs (AMD EPYC).", "PBE0-D3(BJ) relaxations and vibrations, in the DFT code, 3 runs (2 to 12 atoms): 4 to 1,526 s each on 4 vCPUs (AMD EPYC).", "single points in four functionals, with PBE0's charges and bond orders, in the DFT code, 4 runs (2 to 12 atoms): 9 to 928 s each on 4 vCPUs (AMD EPYC).", "CCSD(T) in a triple-zeta basis, and MP2 in a quadruple-zeta one, in the DFT code, 2 runs (21 to 23 atoms): 99 to 149 s each on one H200.", "CCSD(T) in a triple-zeta basis, and MP2 in a quadruple-zeta one, in the DFT code (2 atoms): 3 s on 4 vCPUs (AMD EPYC).", "CCSD(T) in a triple-zeta basis, and MP2 in a quadruple-zeta one, in the DFT code (12 atoms): 874 s on 16 vCPUs (AMD EPYC).", "CCSD(T) in a triple-zeta basis, and MP2 in a quadruple-zeta one, in the DFT code (11 atoms): 24 s on 8 vCPUs (AMD EPYC).", "search for the saddle point, with the learned potential OrbMol-v2 (23 atoms): 547 s on 4 vCPUs (AMD EPYC).", "PBE0-D3(BJ) saddle search and vibrations, in the DFT code (23 atoms): 603 s on 8 vCPUs (AMD EPYC)."]}